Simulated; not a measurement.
{"material": "C2/c Pd₅B₂(100) on Pa-3 PdAs₂(110)", "family": "joints between two conductors", "design": {"substrate": "PdAs2", "film": "Pd5B2", "fit": 1}, "method": "One abrupt interface between two stoichiometric slabs in vacuum, at 0 K, with the film strained to the substrate. Indices are on the axes of each space group's standard setting. Each crystal was relaxed beforehand in r²SCAN+rVV10 in VASP. The learned potential PET-MAD ranked its faces and endings, and with D3 chose the arrangement, and but for magnetic metals and some other magnets set the film's thinning and inner displacements and each slab's far face, which DFT holds as they are. r²SCAN+rVV10 in our DFT code (PAW, 480 eV, dipole correction) relaxed up to 6 Å on each side of the interface, and the same atoms of each slab alone, for up to three pairs of endings. The values are those of the pair with the highest work of separation less the cost of its two cuts, which is the potential's.", "check_against_measurements": {"summary": "The works were compared with published values for 30 pairs. The 6 pairs of solid elements, whose values rest on estimated surface energies, were 0.27 J/m² off (root mean square), but the 24 of a metal on a carbide, nitride or boride, mostly measured as liquid drops and then raised by 28% (the median by which the solid metals' calculated surface energies exceed their liquids' measured surface tensions), were 1.3 J/m² too high on average, and their differences hardly beat predicting none (1.15 against 1.26 J/m²). The work functions of 41 faces, nearly all of elements, were 0.31 eV off, and 0.11 eV too low on average. Works between other compounds, and the distance, are unchecked. About a fifth of the library was added after this comparison: most of its magnets, ordered alloys and semimetals, every crystal of over 24 atoms, and those with Pr, Nd or a noble gas.", "properties": {"work of separation": {"bar": "missed, with an error in a change of 1.18 J/m², against a bar of 0.45 and 1.44 for predicting no change", "least_change_taken_as_resolved": "1.45 J/m²"}, "contact potential": {"bar": "missed, with an error in a change of 0.41 eV, against a bar of 0.30 and 0.82 for predicting no change", "least_change_taken_as_resolved": "0.45 eV"}}}, "warnings": ["Nothing tests whether the two crystals would react, or whether this interface could be grown. Other faces, endings or oxygen contents can give very different values."], "caution": "Some of these results are doubtful; see the notes after them.", "substrate": {"formula": "PdAs2", "space_group": "Pa-3", "lattice_lengths_A": [6.01, 6.01, 6.01], "face": "(110)", "cells_in_the_ending": 1, "outer_planes_before_relaxing": "As, Pd₂As₂ at 1.0 Å, As₂ at 2.1 Å", "bare_work_function_eV": 4.82}, "film": {"formula": "Pd5B2", "space_group": "C2/c", "lattice_lengths_A": [12.818, 4.963, 5.477], "face": "(100)", "cells_in_the_ending": 1, "outer_planes_before_relaxing": "Pd₂, Pd₂B₂ at 1.3 Å, Pd₂ at 2.7 Å", "note": "The lattice lengths are the unstrained crystal's, and the bare levels the strained film's.", "bare_work_function_eV": 4.47}, "fit": "6 cells of Pd₅B₂(100) on 3 of PdAs₂(110), with [001] along [1-11], in 153.2 Å² and 276 atoms; the film is strained by −1.1% and −5.0% in the plane and +3.5% along its normal", "values": {"work_of_separation_J_per_m2": 2.35, "shortest_distance_across_A": 2.37, "contact_potential_eV": -0.36}, "standard_errors": {"contact_potential_eV": 0.08}, "definitions": {"work_of_separation_J_per_m2": "The energy to part the interface into two relaxed slabs, with the film still strained.", "shortest_distance_across_A": "The shortest distance between an atom of the substrate and one of the film.", "contact_potential_eV": "The film's work function less the substrate's, on the bare faces that join.", "standard_errors": "Rough allowances for tied endings, a field in a slab, charge in r²SCAN's bands or a semimetal's gap on the k-mesh. They aren't statistical, and leave out the method's own error."}, "search": ["the learned potential PET-MAD, with D3's dispersion, relaxed 96 placings of 3 pairs of endings, and has a work of separation of 2.58 J/m² for this one", "PdAs₂ ends, before relaxing and in one cell of its face, in As, Pd₂As₂ at 1.0 Å, As₂ at 2.1 Å", "Pd₅B₂ ends, before relaxing and in one cell of its face, in Pd₂, Pd₂B₂ at 1.3 Å, Pd₂ at 2.7 Å"], "other_endings": ["in the same DFT with Pd₅B₂ ending in Pd₂, Pd₂B₂ at 1.4 Å, Pd₂ at 2.7 Å, which ranks 0.01 J/m² behind: contact potential −0.51 eV and work of separation 2.35 J/m² (its joined cell's furthest atom, of Pd, moved 1.21 Å; less sure, for a rearranged joined cell)", "in the same DFT with Pd₅B₂ ending in Pd₂B₂, Pd₂ at 1.5 Å, Pd₂ at 2.4 Å, which ranks 0.43 J/m² behind: contact potential −0.04 eV and work of separation 1.92 J/m² (its joined cell's furthest atom, of B, moved 2.25 Å; less sure, for a rearranged joined cell)", "another pair of endings ties with the first, in this ranking or in the potential's alone, so its values could have come first"], "bonding": "shortest distance across 2.37 Å (Pd–As, the film's atom first); contacts within 1.17 times their covalent radii and 0.7 Å of both atoms' shortest: Pd–As 18.9 per nm² at 2.37–3.01 Å, Pd–Pd 9.8 per nm² at 2.64–3.25 Å", "structure": {"cell_A": [[6.01, 8.499, 0.0], [-12.02, 8.499, 0.0], [0.0, 0.0, 38.4]], "symbols": "As Pd Pd As As As As Pd Pd As As As As Pd Pd As As As As Pd Pd As As As As Pd Pd As As As As Pd Pd As As As As Pd Pd As As As As Pd Pd As As As As Pd Pd As As As As Pd Pd As As As As Pd Pd As As As As Pd Pd As As As As Pd Pd As As As As Pd Pd As As As As Pd Pd As As As As Pd Pd As As As As Pd Pd As As As As Pd Pd As As As Pd Pd B B Pd Pd Pd Pd B B Pd Pd Pd Pd Pd Pd B B Pd Pd Pd Pd B B Pd Pd Pd Pd Pd Pd B B Pd Pd Pd Pd B B Pd Pd Pd Pd Pd Pd B B Pd Pd Pd Pd B B Pd Pd Pd Pd Pd Pd B B Pd Pd Pd Pd B B Pd Pd Pd Pd Pd Pd B B Pd Pd Pd Pd B B Pd Pd Pd Pd Pd Pd B B Pd Pd Pd Pd B B Pd Pd Pd Pd Pd Pd B B Pd Pd Pd Pd B B Pd Pd Pd Pd Pd Pd B B Pd Pd Pd Pd B B Pd Pd Pd Pd Pd Pd B B Pd Pd Pd Pd B B Pd Pd Pd Pd Pd Pd B B Pd Pd Pd Pd B B Pd Pd Pd Pd Pd Pd B B Pd Pd Pd Pd B B Pd Pd Pd Pd", "substrate_atoms": 108, "positions_from_the_learned_potential_A": [[-6.76, 7.33, 6.58], [-3.08, 10.62, 7.62], [-8.9, 6.63, 7.59], [-0.82, 9.62, 7.59], [-5.28, 11.53, 7.32], [-5.27, 14.94, 8.33], [-2.29, 12.85, 8.39], [-6.01, 8.5, 9.71], [-6.01, 12.75, 9.47], [-3.76, 9.47, 9.61], [-8.3, 7.57, 9.72], [-3.66, 12.76, 10.44], [-0.69, 10.68, 10.72], [-3.01, 14.84, 11.73], [-3.0, 10.65, 11.7], [-6.71, 5.34, 11.67], [-5.31, 15.8, 11.75], [-5.31, 10.62, 12.71], [-2.31, 8.5, 12.86], [-6.01, 12.76, 13.8], [-6.01, 8.45, 13.87], [-3.69, 13.73, 13.87], [-2.3, 11.76, 13.84], [-3.69, 8.43, 14.87], [-6.69, 6.34, 15.1], [-3.02, 10.61, 15.92], [-3.0, 14.85, 16.04], [-0.75, 9.58, 16.02], [-5.33, 11.54, 15.83], [-5.31, 14.97, 17.02], [-2.33, 12.72, 17.2], [-6.15, 8.55, 18.09], [-6.08, 12.8, 17.76], [-4.02, 9.94, 18.1], [-8.32, 7.44, 18.27], [-4.11, 12.28, 18.98], [-6.76, 15.83, 6.58], [-9.09, 10.62, 7.62], [3.12, 6.63, 7.59], [-6.83, 9.62, 7.59], [0.73, 3.03, 7.32], [0.74, 6.44, 8.33], [-8.3, 12.85, 8.39], [-12.02, 8.5, 9.71], [-0.0, 4.25, 9.47], [-9.77, 9.47, 9.61], [3.72, 7.57, 9.72], [2.35, 4.26, 10.44], [-6.7, 10.68, 10.72], [3.0, 6.34, 11.73], [-9.01, 10.65, 11.7], [-6.71, 13.84, 11.67], [0.7, 7.3, 11.75], [0.7, 2.12, 12.71], [-8.32, 8.5, 12.86], [-0.0, 4.26, 13.84], [-6.01, 16.99, 13.85], [2.3, 5.24, 13.85], [-8.31, 11.78, 13.8], [-9.72, 8.45, 14.82], [-6.7, 14.9, 15.01], [-9.02, 10.59, 15.88], [3.0, 6.37, 15.97], [-6.75, 9.59, 15.97], [0.72, 3.07, 15.89], [0.73, 6.33, 17.07], [-8.33, 12.73, 16.96], [-0.06, 0.11, 18.08], [0.2, 4.14, 18.0], [-9.77, 9.44, 17.98], [3.72, 7.45, 18.23], [2.51, 4.1, 19.12], [-0.75, 7.33, 6.58], [2.93, 10.62, 7.62], [-2.89, 6.63, 7.59], [-0.82, 1.12, 7.59], [0.73, 11.53, 7.32], [-5.27, 6.44, 8.33], [-2.29, 4.35, 8.39], [0.0, 8.5, 9.71], [-0.0, 12.75, 9.47], [2.25, 9.47, 9.61], [-2.29, 7.57, 9.72], [-3.66, 4.26, 10.44], [-0.69, 2.18, 10.72], [-3.01, 6.34, 11.73], [-3.0, 2.15, 11.7], [-0.7, 5.34, 11.67], [-5.31, 7.3, 11.75], [0.7, 10.62, 12.71], [3.7, 8.5, 12.86], [-6.01, 4.25, 13.84], [-0.01, 8.47, 13.86], [-3.7, 5.26, 13.91], [-2.3, 3.29, 13.83], [2.3, 8.48, 14.81], [-0.71, 6.36, 15.08], [-2.98, 2.12, 15.91], [-3.0, 6.35, 16.12], [-0.71, 1.15, 15.98], [0.7, 11.51, 15.87], [-5.28, 6.35, 17.17], [-2.2, 4.16, 17.24], [-0.09, 8.44, 18.08], [-0.03, 12.54, 17.9], [2.19, 9.34, 17.88], [-2.31, 7.35, 18.62], [-3.9, 3.8, 19.01], [2.14, 3.53, 31.82], [-0.36, 2.1, 31.82], [-10.47, 10.14, 31.29], [1.06, 5.17, 31.29], [-10.71, 8.35, 30.37], [-0.54, 4.36, 30.38], [1.1, 2.4, 29.25], [1.93, 5.0, 29.25], [-11.33, 9.33, 27.94], [0.6, 4.09, 27.93], [-8.57, 11.5, 27.79], [-1.29, 3.16, 27.78], [1.99, 4.96, 26.5], [1.05, 2.44, 26.5], [-0.42, 4.38, 25.23], [-10.7, 8.46, 25.22], [-0.69, 2.29, 24.99], [-9.58, 11.82, 25.04], [1.91, 4.94, 23.72], [1.11, 2.33, 23.78], [-1.25, 3.24, 22.7], [-8.49, 11.55, 22.59], [1.13, 6.06, 21.37], [-10.23, 10.65, 21.85], [0.89, 3.96, 21.06], [0.22, 1.22, 20.92], [-9.18, 10.43, 20.07], [-1.53, 3.21, 19.89], [5.14, 7.78, 31.82], [2.65, 6.35, 31.82], [-7.46, 14.39, 31.29], [4.07, 9.42, 31.29], [-7.7, 12.6, 30.37], [2.46, 8.6, 30.38], [4.1, 6.65, 29.25], [4.93, 9.25, 29.25], [-8.33, 13.58, 27.94], [3.6, 8.34, 27.93], [-5.57, 15.75, 27.79], [1.71, 7.41, 27.78], [5.0, 9.21, 26.5], [4.05, 6.69, 26.5], [2.59, 8.62, 25.26], [-7.71, 12.72, 25.22], [2.35, 6.55, 24.94], [-6.58, 16.06, 25.02], [4.95, 9.18, 23.71], [4.14, 6.58, 23.72], [1.78, 7.5, 22.71], [-5.49, 15.85, 22.5], [-1.78, 1.68, 21.41], [-7.01, 14.8, 21.66], [4.03, 8.14, 21.08], [3.18, 5.45, 21.11], [-6.5, 14.81, 19.63], [1.72, 7.4, 19.85], [-5.88, 9.2, 31.82], [-8.37, 7.77, 31.82], [-6.46, 7.3, 31.29], [-6.95, 10.84, 31.29], [-6.7, 5.52, 30.37], [-8.56, 10.02, 30.38], [-6.91, 8.06, 29.25], [-6.09, 10.67, 29.25], [-7.32, 6.5, 27.94], [-7.42, 9.75, 27.93], [-4.57, 8.66, 27.79], [-9.3, 8.83, 27.78], [-6.02, 10.62, 26.5], [-6.97, 8.1, 26.5], [-8.43, 10.05, 25.2], [-6.7, 5.64, 25.24], [-8.65, 7.98, 24.99], [-5.58, 8.9, 24.97], [-6.11, 10.6, 23.77], [-6.93, 7.96, 23.67], [-9.22, 8.94, 22.6], [-4.44, 8.66, 22.71], [-6.52, 11.23, 21.83], [-5.76, 7.66, 21.35], [-6.83, 9.38, 20.91], [-7.66, 6.8, 20.82], [-4.26, 8.42, 19.99], [-10.14, 7.75, 19.94], [-2.87, 13.45, 31.82], [-5.36, 12.02, 31.82], [-3.46, 11.55, 31.29], [-3.95, 15.09, 31.29], [-3.69, 9.77, 30.37], [-5.55, 14.27, 30.38], [-3.91, 12.31, 29.25], [-3.08, 14.92, 29.25], [-4.32, 10.75, 27.94], [-4.41, 14.0, 27.93], [-1.56, 12.91, 27.79], [-6.3, 13.08, 27.78], [-3.02, 14.87, 26.5], [-3.96, 12.35, 26.5], [-5.45, 14.3, 25.23], [-3.71, 9.87, 25.24], [-5.68, 12.22, 25.03], [-2.57, 13.22, 25.04], [-3.19, 14.91, 23.75], [-3.9, 12.25, 23.76], [-6.27, 13.14, 22.72], [-1.47, 13.05, 22.74], [-9.5, 7.07, 21.77], [-2.95, 12.12, 21.76], [-4.18, 13.71, 21.09], [-4.52, 10.96, 21.12], [-1.79, 12.68, 19.99], [-7.04, 12.13, 20.11], [-1.87, 6.36, 31.82], [-4.36, 4.94, 31.82], [-2.46, 4.47, 31.29], [-2.94, 8.0, 31.29], [-2.69, 2.69, 30.37], [-4.55, 7.19, 30.38], [-2.91, 5.23, 29.25], [-2.08, 7.83, 29.25], [-3.32, 3.67, 27.94], [-3.41, 6.92, 27.93], [-0.56, 5.83, 27.79], [-5.3, 5.99, 27.78], [-2.02, 7.79, 26.5], [-2.96, 5.27, 26.5], [-4.42, 7.2, 25.21], [-2.68, 2.8, 25.27], [-4.67, 5.12, 25.01], [-1.55, 6.14, 25.03], [-2.08, 7.79, 23.75], [-2.93, 5.18, 23.79], [-5.28, 6.07, 22.6], [-0.46, 5.84, 22.73], [-2.64, 8.78, 21.39], [-1.68, 4.84, 21.31], [-2.86, 6.62, 21.31], [-3.74, 4.06, 21.4], [-0.63, 5.92, 19.8], [-5.28, 5.92, 19.76], [1.13, 10.61, 31.82], [-1.36, 9.19, 31.82], [0.55, 8.72, 31.29], [0.06, 12.25, 31.29], [0.31, 6.94, 30.37], [-1.54, 11.44, 30.38], [0.1, 9.48, 29.25], [0.93, 12.08, 29.25], [-0.31, 7.92, 27.94], [-0.41, 11.17, 27.93], [2.45, 10.08, 27.79], [-2.29, 10.24, 27.78], [0.99, 12.04, 26.5], [0.04, 9.52, 26.5], [-1.43, 11.47, 25.24], [0.33, 7.04, 25.26], [-1.68, 9.39, 25.01], [1.45, 10.39, 25.03], [0.88, 12.04, 23.76], [0.11, 9.42, 23.77], [-2.25, 10.34, 22.68], [2.59, 10.12, 22.82], [-5.92, 4.57, 21.25], [1.09, 9.28, 21.71], [-0.07, 10.98, 21.25], [-0.56, 8.2, 21.27], [2.29, 10.09, 20.12], [-1.99, 9.86, 19.6]], "relaxed_positions_A": [[-6.76, 7.33, 6.58], [-3.08, 10.62, 7.62], [-8.9, 6.63, 7.59], [-0.82, 9.62, 7.59], [-5.28, 11.53, 7.32], [-5.27, 14.94, 8.33], [-2.29, 12.85, 8.39], [-6.01, 8.5, 9.71], [-6.01, 12.75, 9.47], [-3.76, 9.47, 9.61], [-8.3, 7.57, 9.72], [-3.66, 12.76, 10.44], [-0.69, 10.68, 10.72], [-3.01, 14.84, 11.73], [-3.0, 10.65, 11.7], [-6.71, 5.34, 11.67], [-5.31, 15.8, 11.75], [-5.31, 10.62, 12.71], [-2.31, 8.5, 12.86], [-6.01, 12.76, 13.8], [-6.01, 8.46, 13.87], [-3.7, 13.74, 13.86], [-2.31, 11.77, 13.82], [-3.7, 8.45, 14.87], [-6.68, 6.35, 15.09], [-3.02, 10.62, 15.91], [-3.01, 14.87, 16.03], [-0.75, 9.59, 16.02], [-5.35, 11.56, 15.82], [-5.29, 14.95, 17.05], [-2.33, 12.74, 17.18], [-6.16, 8.54, 18.08], [-6.07, 12.79, 17.78], [-3.99, 9.94, 18.1], [-8.33, 7.45, 18.25], [-4.08, 12.27, 18.96], [-6.76, 15.83, 6.58], [-9.09, 10.62, 7.62], [3.12, 6.63, 7.59], [-6.83, 9.62, 7.59], [0.73, 3.03, 7.32], [0.74, 6.44, 8.33], [-8.3, 12.85, 8.39], [-12.02, 8.5, 9.71], [-0.0, 4.25, 9.47], [-9.77, 9.47, 9.61], [3.72, 7.57, 9.72], [2.35, 4.26, 10.44], [-6.7, 10.68, 10.72], [3.0, 6.34, 11.73], [-9.01, 10.65, 11.7], [-6.71, 13.84, 11.67], [0.7, 7.3, 11.75], [0.7, 2.12, 12.71], [-8.32, 8.5, 12.86], [-0.01, 4.26, 13.82], [-6.01, 16.99, 13.84], [2.3, 5.24, 13.83], [-8.32, 11.78, 13.79], [-9.73, 8.46, 14.81], [-6.69, 14.9, 15.01], [-9.04, 10.61, 15.86], [3.01, 6.38, 15.96], [-6.76, 9.62, 15.97], [0.7, 3.08, 15.88], [0.76, 6.31, 17.04], [-8.33, 12.73, 16.99], [-0.05, 0.09, 18.08], [0.17, 4.14, 18.0], [-9.76, 9.45, 17.97], [3.72, 7.46, 18.2], [2.47, 4.09, 19.11], [-0.75, 7.33, 6.58], [2.93, 10.62, 7.62], [-2.89, 6.63, 7.59], [-0.82, 1.12, 7.59], [0.73, 11.53, 7.32], [-5.27, 6.44, 8.33], [-2.29, 4.35, 8.39], [0.0, 8.5, 9.71], [-0.0, 12.75, 9.47], [2.25, 9.47, 9.61], [-2.29, 7.57, 9.72], [-3.66, 4.26, 10.44], [-0.69, 2.18, 10.72], [-3.01, 6.34, 11.73], [-3.0, 2.15, 11.7], [-0.7, 5.34, 11.67], [-5.31, 7.3, 11.75], [0.7, 10.62, 12.71], [3.7, 8.5, 12.86], [-6.02, 4.25, 13.83], [-0.01, 8.47, 13.86], [-3.71, 5.26, 13.89], [-2.32, 3.3, 13.82], [2.29, 8.48, 14.8], [-0.7, 6.36, 15.06], [-3.0, 2.13, 15.89], [-3.0, 6.37, 16.11], [-0.72, 1.15, 15.98], [0.68, 11.53, 15.87], [-5.27, 6.35, 17.16], [-2.22, 4.18, 17.21], [-0.08, 8.39, 18.06], [-0.04, 12.57, 17.92], [2.19, 9.33, 17.86], [-2.3, 7.32, 18.57], [-3.88, 3.79, 18.97], [2.16, 3.53, 31.87], [-0.33, 2.1, 31.87], [-10.44, 10.13, 31.34], [1.09, 5.17, 31.34], [-10.68, 8.35, 30.42], [-0.51, 4.35, 30.42], [1.13, 2.4, 29.3], [1.95, 5.0, 29.3], [-11.3, 9.33, 27.99], [0.62, 4.08, 27.98], [-8.54, 11.49, 27.84], [-1.26, 3.16, 27.83], [2.02, 4.96, 26.54], [1.07, 2.43, 26.55], [-0.41, 4.37, 25.29], [-10.68, 8.46, 25.25], [-0.67, 2.29, 25.03], [-9.56, 11.8, 25.07], [1.94, 4.91, 23.76], [1.1, 2.34, 23.8], [-1.3, 3.22, 22.77], [-8.48, 11.51, 22.61], [1.08, 6.07, 21.34], [-10.22, 10.6, 21.85], [0.89, 3.92, 21.16], [0.21, 1.17, 20.98], [-9.16, 10.43, 20.07], [-1.5, 3.2, 19.96], [5.17, 7.78, 31.87], [2.68, 6.35, 31.87], [-7.44, 14.38, 31.34], [4.09, 9.42, 31.34], [-7.67, 12.6, 30.42], [2.49, 8.6, 30.42], [4.13, 6.65, 29.3], [4.96, 9.25, 29.3], [-8.3, 13.58, 27.99], [3.63, 8.33, 27.98], [-5.54, 15.74, 27.84], [1.74, 7.41, 27.83], [5.02, 9.21, 26.54], [4.08, 6.68, 26.55], [2.61, 8.61, 25.29], [-7.69, 12.71, 25.25], [2.36, 6.54, 24.99], [-6.56, 16.05, 25.06], [4.99, 9.16, 23.76], [4.12, 6.59, 23.75], [1.74, 7.46, 22.75], [-5.47, 15.79, 22.55], [-1.79, 1.69, 21.41], [-7.02, 14.76, 21.67], [4.01, 8.12, 21.22], [3.15, 5.43, 21.12], [-6.49, 14.86, 19.67], [1.71, 7.43, 19.87], [-5.85, 9.19, 31.87], [-8.34, 7.77, 31.87], [-6.44, 7.3, 31.34], [-6.92, 10.83, 31.34], [-6.67, 5.52, 30.42], [-8.53, 10.02, 30.42], [-6.89, 8.06, 29.3], [-6.06, 10.66, 29.3], [-7.3, 6.5, 27.99], [-7.39, 9.75, 27.98], [-4.54, 8.66, 27.84], [-9.28, 8.82, 27.83], [-6.0, 10.62, 26.54], [-6.94, 8.1, 26.55], [-8.41, 10.04, 25.25], [-6.67, 5.63, 25.28], [-8.64, 7.97, 25.05], [-5.55, 8.9, 25.0], [-6.09, 10.59, 23.8], [-6.94, 7.97, 23.72], [-9.23, 8.91, 22.63], [-4.45, 8.63, 22.72], [-6.5, 11.22, 21.85], [-5.73, 7.61, 21.33], [-6.84, 9.35, 21.01], [-7.66, 6.75, 20.89], [-4.27, 8.39, 19.99], [-10.1, 7.76, 20.0], [-2.84, 13.44, 31.87], [-5.34, 12.02, 31.87], [-3.43, 11.55, 31.34], [-3.92, 15.08, 31.34], [-3.67, 9.77, 30.42], [-5.52, 14.27, 30.42], [-3.88, 12.31, 29.3], [-3.05, 14.91, 29.3], [-4.29, 10.75, 27.99], [-4.38, 14.0, 27.98], [-1.53, 12.91, 27.84], [-6.27, 13.07, 27.83], [-2.99, 14.87, 26.54], [-3.94, 12.35, 26.55], [-5.43, 14.3, 25.28], [-3.68, 9.86, 25.27], [-5.67, 12.22, 25.07], [-2.54, 13.21, 25.07], [-3.15, 14.89, 23.79], [-3.91, 12.26, 23.79], [-6.29, 13.13, 22.76], [-1.45, 12.98, 22.81], [-9.51, 7.04, 21.81], [-2.97, 12.12, 21.8], [-4.2, 13.69, 21.09], [-4.53, 10.94, 21.13], [-1.79, 12.6, 20.05], [-7.03, 12.17, 20.16], [-1.84, 6.36, 31.87], [-4.34, 4.93, 31.87], [-2.43, 4.47, 31.34], [-2.92, 8.0, 31.34], [-2.67, 2.69, 30.42], [-4.52, 7.19, 30.42], [-2.88, 5.23, 29.3], [-2.05, 7.83, 29.3], [-3.29, 3.66, 27.99], [-3.38, 6.92, 27.98], [-0.53, 5.83, 27.84], [-5.27, 5.99, 27.83], [-1.99, 7.79, 26.54], [-2.93, 5.27, 26.55], [-4.4, 7.2, 25.25], [-2.66, 2.79, 25.31], [-4.65, 5.12, 25.05], [-1.54, 6.13, 25.04], [-2.06, 7.77, 23.79], [-2.94, 5.19, 23.81], [-5.32, 6.06, 22.65], [-0.44, 5.8, 22.78], [-2.65, 8.76, 21.41], [-1.7, 4.83, 21.37], [-2.88, 6.6, 21.36], [-3.75, 4.02, 21.43], [-0.64, 5.88, 19.86], [-5.28, 5.88, 19.82], [1.16, 10.61, 31.87], [-1.33, 9.18, 31.87], [0.58, 8.72, 31.34], [0.09, 12.25, 31.34], [0.34, 6.94, 30.42], [-1.52, 11.44, 30.42], [0.12, 9.48, 29.3], [0.95, 12.08, 29.3], [-0.29, 7.91, 27.99], [-0.38, 11.17, 27.98], [2.47, 10.08, 27.84], [-2.27, 10.24, 27.83], [1.02, 12.04, 26.54], [0.07, 9.52, 26.55], [-1.41, 11.46, 25.29], [0.35, 7.03, 25.3], [-1.66, 9.39, 25.04], [1.47, 10.37, 25.06], [0.92, 12.01, 23.8], [0.09, 9.43, 23.79], [-2.29, 10.32, 22.7], [2.6, 10.06, 22.83], [-5.92, 4.52, 21.3], [1.12, 9.23, 21.68], [-0.07, 10.93, 21.31], [-0.58, 8.17, 21.33], [2.29, 10.09, 20.1], [-1.97, 9.79, 19.61]], "largest_force_eV_per_A": 0.027}, "notes_on_the_results": {"known_limit": "The crystals have begun to react or mix, which the values include, where atoms have lost at least half of their shortest bonds to their own crystal and are bonded to the other: 4 Pd of Pd₅B₂ (from B to As) and 1 Pd of Pd₅B₂ (from B to Pd). Where a line on other endings gives only their values, their warnings weren't printed. Such an ending may have a field, charge in its bands, next to no gap or rearranged atoms, as about half of those in a test of junctions did.", "warnings": ["The joined cell has rearranged, moving an atom of Pd in Pd₅B₂ by 1.4 Å, and another search could end elsewhere."]}, "run_times": ["structure search with the learned potential PET-MAD and D3 (276 atoms): 1,211 s on 16 vCPUs (Intel Xeon).", "r²SCAN+rVV10 relaxation of a slab in our DFT code, 7 runs (108 to 276 atoms): 273 to 2,390 s each on 16 vCPUs (AMD EPYC, Intel Xeon).", "r²SCAN+rVV10 single point of a slab in our DFT code, 3 runs (276 atoms): 519 to 1,069 s each on 60 vCPUs (AMD EPYC).", "r²SCAN+rVV10 single point of a slab in our DFT code, 4 runs (108 to 168 atoms): 73 to 276 s each on 16 vCPUs (AMD EPYC, Intel Xeon)."]}